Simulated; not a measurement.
{"formula": "CsICl2", "space_group": "R-3m", "property": "Seebeck coefficient against doping and temperature", "of": {"carriers": "electrons"}, "method": {"name": "Boltzmann equation at a constant relaxation time, on HSE06's bands with spin–orbit coupling, as our own script fitted them to its levels and r²SCAN's", "program": "The DFT code and BoltzTraP2 26.3.1", "known_error": "In our only tests with gaps over 1 eV in r²SCAN, on three oxides and TiCoSb, whose gaps reach 2.2 eV, it fell short of all 14 measured coefficients, typically by a third."}, "notes": ["BoltzTraP2 interpolated the bands from 295 k-points that symmetry leaves distinct, and misses further points near the edges by about 1 meV.", "Each mass is that of one parabolic band with as many electrons and the same conductivity or Seebeck coefficient.", "While one sign of carrier conducts, the coefficient depends on how the relaxation time changes with energy, and not on its length. The second set of values has scattering in proportion to the density of states, which in doped crystals missed measurements by more, nearly always falling short, and sometimes had the wrong sign.", "Doping only moves the Fermi level in the static crystal's bands, which is crude at 10²¹ per cm³. Phonon drag and polarons are left out, and whether the crystal can be so doped or so heated isn't calculated.", "The remaining notes are on the crystal's structure and ground state.", "The gap of a halide in r²SCAN+rVV10 is typically 25 to 35% too narrow, by our tests."], "caution": "Some of these results are doubtful; see the notes after them.", "structure": {"cell": {"a": 6.219, "c": 12.279}, "sites": [["Cs", "3a", 0, 0, 0], ["I", "3b", 0, 0, 0.5], ["Cl", "6c", 0, 0, 0.2919]], "relaxed_in": "r²SCAN+rVV10", "starting_structure": "a measured one from the Crystallography Open Database"}, "values": {"net_doping_per_cm3": [1e+18, 1e+19, 1e+20, 1e+21], "seebeck_coefficient_microvolt_per_K": {"300 K": [-622, -425, -239, -115], "600 K": [-748, -550, -355, -176], "900 K": [-792, -593, -395, -201]}, "seebeck_coefficient_with_scattering_by_density_of_states_microvolt_per_K": {"300 K": [-536, -340, -154, -20], "600 K": [-650, -452, -258, -89], "900 K": [-718, -520, -324, -140]}, "seebeck_coefficient_by_axis_microvolt_per_K": {"a": {"300 K": [-591, -393, -204, -59], "600 K": [-692, -493, -297, -118], "900 K": [-743, -545, -347, -156]}, "c": {"300 K": [-630, -432, -247, -123], "600 K": [-757, -559, -363, -182], "900 K": [-797, -599, -401, -205]}}, "conductivity_over_relaxation_time_1e18_per_ohm_m_s": {"300 K": [0.027, 0.27, 2.6, 21], "600 K": [0.019, 0.19, 1.9, 16], "900 K": [0.014, 0.14, 1.4, 13]}, "conductivity_over_relaxation_time_by_axis_1e18_per_ohm_m_s": {"a": {"300 K": [0.0078, 0.077, 0.71, 3.8], "600 K": [0.0038, 0.038, 0.36, 2.5], "900 K": [0.0022, 0.022, 0.22, 1.7]}, "c": {"300 K": [0.064, 0.64, 6.3, 54], "600 K": [0.05, 0.5, 4.9, 44], "900 K": [0.039, 0.39, 3.8, 35]}}, "fermi_level_above_the_conduction_band_bottom_eV": {"300 K": [-0.12, -0.06, 0.01, 0.11], "600 K": [-0.31, -0.19, -0.07, 0.06], "900 K": [-0.54, -0.36, -0.18, 0.01]}, "conductivity_mass_in_electron_masses": {"300 K": [1.1, 1.1, 1.1, 1.4], "600 K": [1.5, 1.5, 1.5, 1.7], "900 K": [2.0, 2.0, 2.0, 2.2]}, "seebeck_mass_in_electron_masses": {"300 K": [2.7, 2.7, 2.9, 4.3], "600 K": [3.6, 3.6, 3.7, 3.9], "900 K": [3.4, 3.4, 3.3, 3.2]}, "highest_power_factor_over_relaxation_time_1e10_W_per_m_K2_s": {"300 K": 28, "600 K": 51, "900 K": 52}, "doping_at_that_power_factor_per_cm3": {"300 K": 1e+21, "600 K": 1e+21, "900 K": 1e+21}, "seebeck_coefficient_at_that_power_factor_microvolt_per_K": {"300 K": -115, "600 K": -176, "900 K": -201}, "gap_of_these_bands_eV": 3.18}, "ground_state": {"method": "r²SCAN+rVV10", "program": "dft", "energy_above_hull_meV_per_atom": 0, "magnetic_order": "none"}, "notes_on_the_results": {"notes": ["The bands are r²SCAN's, corrected by a fit to HSE06's own levels at 58 k-points. Near the edges the fit misses a point that is left out of it by about 1 meV, on average.", "The bands have a gap of 3.18 eV, against a gap of 2.39 eV in r²SCAN with spin–orbit coupling.", "Within 0.3 eV of their bottom, the conduction bands have minima at a point near k = (0.01, 0, 0.64) (2 valleys). Here k is in the reciprocal axes of the conventional cell. Valleys with a barrier of under 15 meV between them count as one.", "The values without an axis are for grains of all orientations side by side. It can conduct under 5% as well in the plane of a and b as it does at best, so the coefficient there is of little use.", "The highest power factor is sought among the dopings of 10¹⁷ to 10²¹ per cm³ that give the coefficient the carriers' own sign, and leave the Fermi level within 0.5 eV of the gap. At 300, 600 and 900 K it is still rising at one of those limits."]}, "run_times": {"this_property": ["r²SCAN single point, 2 runs (4 atoms): 6 s (80 k-points) and 8 s (7×7×7 k-mesh) on 4 vCPUs (AMD EPYC).", "r²SCAN single point with band energies, 3 runs (4 atoms, 80 k-points): from 5 s (bands at 12 k-points) to 8 s (bands at 71 k-points) on 4 vCPUs (AMD EPYC), summing to 19 s.", "r²SCAN+SOC single point with band energies, 5 runs (4 atoms, 80 k-points): from 11 s (bands at 1 k-point) to 23 s (bands at 56 k-points) on 4 vCPUs, summing to 75 s.", "r²SCAN+SOC single point with band energies (4 atoms, 80 k-points, bands at 222 k-points): 14 s on 16 vCPUs (AMD EPYC).", "Gaussian-process model of a hybrid's correction to the bands, 3 runs: 1 to 2 s each on 4 vCPUs (AMD EPYC), summing to 5 s.", "HSE06+SOC single point with band energies, 2 runs (4 atoms, 50 k-points, light settings): 42 s (bands at 28 k-points) and 43 s (bands at 20 k-points) on 16 vCPUs (AMD EPYC).", "BoltzTraP2, band interpolation and Boltzmann transport (4 atoms, 3 bands, 295 irreducible k-points): 5 s on 4 vCPUs (AMD EPYC).", "BoltzTraP2, band interpolation and search for valleys (4 atoms, 3 bands, 295 irreducible k-points): 4 s on 4 vCPUs (AMD EPYC).", "Together these used 35 vCPU-minutes."]}}